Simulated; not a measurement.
{"material": "Hf₅Sn₃ on 6H-SiC(000-1)", "family": "contacts to silicon carbide", "design": {"semiconductor": "6H-SiC", "face": "(000-1)", "contact": "Hf5Sn3"}, "name": "Hf₅Sn₃ on 6H-SiC(000-1)", "semiconductor": "6H-SiC", "semiconductor_face": "(000-1)", "contact": "Hf5Sn3", "contact_structure": "relaxed from COD 1523285", "contact_space_group": "P6_3/mcm", "spin": "none, so any magnetic order is left out", "terminating_element": null, "segregated_element": null, "method": "Periodic cells of alternating semiconductor and contact, each with two interfaces and its own orientation of the contact, which takes the strain. The learned potential PET-MAD chose each cell's endings and arrangement. Our DFT code then relaxed all but the semiconductor's middle in r²SCAN (PAW, 480 eV). A barrier joins r²SCAN's Fermi level to the bulk's HSE06 band edges through the electrostatic potential in that middle, with spin–orbit coupling in the valence edge. It is the named face's, and the interface energy is the mean of that face's and the opposite one's. The interface energy is against the bulk semiconductor and the strained contact, whose strain energy is the learned potential's, at the chemical potentials given, which are in the middle of any range that is left free, and against the pure element for any added atoms. That with no reservoir has each cell at the potentials that favour it least, of those that the two crystals allow. A relaxation has settled once its forces are under 0.12 eV/Å and the next step promises under 0.03 eV, or once they are under 0.35 eV/Å and two steps have gained under 0.03 eV.", "check_against_measurements": {"summary": "This method failed its comparison with measurements on such contacts. Against 8 published barriers of cleanly laid or reacted contacts on bare 6H-SiC, it was 0.39 eV off (root mean square), and 0.18 eV too high on average. Seven more, on oxygen-covered 3C-SiC, were 0.71 eV too low. Over all 15, the difference between two contacts was 0.51 eV off, which is worse than the 0.41 eV of predicting none, and had the right sign in only 12 of 23 pairs that differ by 0.2 eV or more. Most compounds, and interface energies, are unchecked. The calculated gaps are 0.11 to 0.14 eV under the measured ones in Hara's thesis (Kyoto University). So these values are this method's, and aren't known to be a real contact's.", "properties": {}}, "notes": ["on this polar face the barrier is rough, as the potential's slope in the semiconductor's middle is followed in a straight line to the face", "every interface is clean and at 0 K; the search lets the outer 3 to 4 Å of each crystal mix, which for a reactive metal can take up most or all of the contact, as that may be only 11 Å thick", "the search is short and can miss the lowest arrangement, and the barriers have no image lowering or band bending", "the k-mesh is shifted to leave out the zone's centre, so states at a band's very edge aren't sampled; a negative barrier means that the Fermi level lies in the band, and its size is rough", "VASP supplied the band edges' small steps from the k-mesh to the true extrema, and the spin–orbit shift", "the search could add or remove outer atoms, so the element that meets the contact needn't be the one that usually ends this face"], "caution": "Some of these results are doubtful; see the notes after them.", "electron_barrier_eV": 0.92, "hole_barrier_eV": 1.99, "hse06_band_gap_eV": 2.91, "interface_energy_J_per_m2": 1.5, "interface_energy_with_no_reservoir_J_per_m2": 1.64, "values_are": "means over the cells", "cells_without_a_result": 0, "barrier_standard_error_eV": 0.27, "barrier_standard_error_is": "from the 0.27 eV by which such a contact's cells usually scatter", "chemical_potentials_against_the_elements_eV": {"Si": -0.36, "C": -0.36, "Hf": -0.38, "Sn": -0.64}, "cells": [{"contact_face": "(0001)", "contact_strains_percent": [-3.2, -3.2], "area_angstrom2": 57.4, "formula": "C63Hf25Si64Sn14", "electron_barrier_eV": 0.92, "hole_barrier_eV": 1.99, "interface_energy_J_per_m2": 1.5, "rough_electron_barrier_at_the_opposite_face_eV": 0.62, "k_mesh": [4, 4, 1], "largest_force_eV_per_angstrom": 0.094, "relaxation_settled": true, "thickest_mixed_layer_angstrom": 1.7, "contact_atoms": 39, "contact_atoms_over_3.6_angstrom_from_the_semiconductors": 20, "structure_from_the_learned_potential": {"lattice_angstrom": [[6.153, 5.329, 0.0], [-7.692, 2.664, 0.0], [0.689, -0.229, 37.628]], "species": ["Hf", "Hf", "Hf", "Sn", "Sn", "Sn", "Hf", "Sn", "Sn", "Hf", "Hf", "Hf", "Hf", "Si", "Si", "Si", "Si", "Si", "Si", "Si", "C", "C", "C", "C", "C", "C", "C", "Si", "Si", "Si", "Si", "Si", "Si", "Si", "C", "C", "C", "C", "C", "C", "C", "Si", "Si", "Si", "Si", "Si", "Si", "Si", "C", "C", "C", "C", "C", "C", "C", "Si", "Si", "Si", "Si", "Si", "Si", "Si", "C", "C", "C", "C", "C", "C", "C", "Si", "Si", "Si", "Si", "Si", "Si", "Si", "C", "C", "C", "C", "C", "C", "C", "Si", "Si", "Si", "Si", "Si", "Si", "Si", "C", "C", "C", "C", "C", "C", "C", "Si", "Si", "Si", "Si", "Si", "Si", "Si", "C", "C", "C", "C", "C", "C", "C", "Si", "Si", "Si", "Si", "Si", "Si", "Si", "C", "C", "C", "C", "C", "C", "C", "Si", "Si", "Si", "Si", "Si", "Si", "Si", "C", "C", "C", "C", "C", "C", "C", "Hf", "Hf", "Hf", "Hf", "Hf", "Sn", "Si", "Sn", "Sn", "Hf", "Hf", "Hf", "Sn", "Sn", "Sn", "Hf", "Hf", "Hf", "Hf", "Sn", "Hf", "Hf", "Sn", "Sn", "Hf", "Hf", "Hf"], "cartesian_positions_angstrom": [[-3.361, 4.991, -15.422], [-1.285, 2.555, -15.454], [-0.141, 5.611, -15.18], [5.539, 4.935, -15.178], [1.443, 3.225, -15.202], [-4.132, 2.279, -15.041], [-6.149, 3.48, -13.132], [3.109, 3.399, -12.815], [-1.42, 1.065, -12.794], [-3.069, 3.504, -12.525], [0.088, 3.61, -12.51], [1.633, 6.14, -12.491], [-1.645, 6.263, -12.475], [0.008, 7.161, -10.436], [-1.536, 4.444, -10.39], [0.02, 1.742, -10.39], [-4.651, 4.445, -10.389], [-3.051, 1.77, -10.351], [1.553, 4.436, -10.334], [4.583, 4.443, -10.338], [-1.528, 6.23, -9.809], [-3.084, 3.564, -9.802], [-0.003, 3.538, -9.798], [1.532, 6.232, -9.791], [-6.151, 3.557, -9.731], [-1.528, 0.885, -9.722], [3.069, 3.543, -9.711], [-1.537, 6.227, -7.89], [1.538, 6.223, -7.878], [-3.081, 3.558, -7.881], [0.0, 3.546, -7.879], [-6.154, 3.554, -7.848], [-1.534, 0.889, -7.845], [3.075, 3.55, -7.838], [-0.0, 5.329, -7.28], [-4.611, 2.667, -7.259], [-3.066, 5.329, -7.26], [-1.541, 2.674, -7.261], [-1.535, 7.989, -7.245], [3.071, 5.335, -7.251], [1.531, 2.664, -7.243], [-4.611, 2.665, -5.35], [-3.071, 5.329, -5.351], [-1.538, 2.669, -5.351], [0.001, 5.33, -5.36], [0.002, -0.004, -5.344], [1.535, 2.666, -5.343], [3.074, 5.332, -5.347], [-6.152, 3.552, -4.724], [3.079, 3.553, -4.726], [-3.075, 3.554, -4.725], [-1.535, 6.214, -4.725], [-1.538, 0.89, -4.726], [-0.002, 3.556, -4.726], [1.536, 6.218, -4.726], [-6.153, 3.553, -2.831], [3.077, 3.553, -2.831], [-3.077, 3.553, -2.831], [-1.538, 6.217, -2.831], [-1.538, 0.888, -2.831], [0.0, 3.553, -2.831], [1.538, 6.217, -2.831], [0.0, 1.776, -2.204], [1.538, 4.441, -2.204], [-4.615, 4.441, -2.204], [4.615, 4.441, -2.204], [-3.077, 1.776, -2.204], [-1.538, 4.441, -2.204], [0.0, 7.105, -2.204], [0.0, 1.776, -0.317], [1.538, 4.441, -0.317], [-4.615, 4.441, -0.317], [4.615, 4.441, -0.317], [-3.077, 1.776, -0.317], [-1.538, 4.441, -0.317], [0.0, 7.105, -0.317], [-4.615, 2.664, 0.307], [-3.077, 5.329, 0.307], [-1.538, 2.664, 0.307], [0.0, 5.329, 0.307], [0.0, 0.0, 0.307], [1.538, 2.664, 0.307], [3.077, 5.329, 0.307], [-4.615, 2.664, 2.2], [-3.077, 5.329, 2.2], [-1.538, 2.664, 2.2], [0.0, 5.329, 2.2], [0.0, 0.0, 2.2], [1.538, 2.664, 2.2], [3.077, 5.329, 2.2], [0.0, 1.776, 2.831], [1.538, 4.441, 2.831], [-4.615, 4.441, 2.831], [4.615, 4.441, 2.831], [-3.077, 1.776, 2.831], [-1.538, 4.441, 2.831], [0.0, 7.105, 2.831], [-0.004, 1.774, 4.716], [1.54, 4.44, 4.716], [-4.614, 4.436, 4.716], [4.619, 4.438, 4.715], [-3.076, 1.775, 4.718], [-1.539, 4.443, 4.716], [-0.002, 7.1, 4.716], [-6.159, 3.546, 5.342], [3.083, 3.55, 5.342], [-3.072, 3.553, 5.349], [-1.538, 6.216, 5.363], [-1.54, 0.88, 5.352], [-0.002, 3.555, 5.343], [1.537, 6.216, 5.35], [-6.158, 3.544, 7.216], [3.086, 3.552, 7.218], [-0.004, 3.556, 7.219], [-3.064, 3.55, 7.229], [-1.548, 0.872, 7.232], [1.534, 6.223, 7.231], [-1.539, 6.214, 7.252], [1.543, 2.662, 7.802], [-4.611, 2.684, 7.839], [-1.523, 2.642, 7.846], [3.055, 5.317, 7.859], [-0.001, 5.333, 7.88], [-3.072, 5.324, 7.881], [6.148, 5.324, 7.889], [1.536, 2.672, 9.648], [-4.585, 2.744, 9.726], [-1.488, 2.574, 9.737], [2.979, 5.316, 9.762], [0.058, 5.35, 9.782], [-3.083, 5.268, 9.786], [-0.06, 0.047, 9.793], [-2.975, 3.497, 10.391], [0.06, 3.52, 10.39], [1.528, 6.342, 10.396], [-6.159, 3.614, 10.412], [-1.656, 0.822, 10.43], [3.042, 3.509, 10.432], [-1.544, 6.197, 10.473], [-1.258, 4.279, 12.034], [-0.073, 7.312, 12.024], [4.512, 4.319, 12.065], [-3.159, 1.956, 12.156], [1.797, 2.515, 12.274], [1.372, 5.184, 13.514], [-3.631, 4.515, 13.609], [-0.579, 1.5, 13.641], [-1.354, 5.99, 14.342], [-5.613, 3.107, 14.828], [3.774, 4.828, 14.999], [-2.772, 4.683, 16.703], [-1.564, 7.326, 16.873], [-3.398, 1.915, 16.356], [2.105, 2.95, 16.502], [-0.601, 2.169, 16.77], [0.498, 5.287, 16.791], [3.576, 5.006, 18.008], [-5.448, 3.17, 18.002], [-4.005, 5.21, 19.498], [-2.445, 2.806, 19.459], [-1.284, 5.962, 19.615], [1.513, 6.189, 19.592], [-0.329, 0.864, 19.519], [0.881, 3.437, 19.484], [-5.508, 3.233, 20.973], [3.684, 5.032, 21.148]]}, "structure_relaxed_in_r2scan": {"lattice_angstrom": [[6.153, 5.329, 0.0], [-7.692, 2.664, 0.0], [0.68, -0.212, 37.636]], "species": ["Hf", "Hf", "Hf", "Sn", "Sn", "Sn", "Hf", "Sn", "Sn", "Hf", "Hf", "Hf", "Hf", "Si", "Si", "Si", "Si", "Si", "Si", "Si", "C", "C", "C", "C", "C", "C", "C", "Si", "Si", "Si", "Si", "Si", "Si", "Si", "C", "C", "C", "C", "C", "C", "C", "Si", "Si", "Si", "Si", "Si", "Si", "Si", "C", "C", "C", "C", "C", "C", "C", "Si", "Si", "Si", "Si", "Si", "Si", "Si", "C", "C", "C", "C", "C", "C", "C", "Si", "Si", "Si", "Si", "Si", "Si", "Si", "C", "C", "C", "C", "C", "C", "C", "Si", "Si", "Si", "Si", "Si", "Si", "Si", "C", "C", "C", "C", "C", "C", "C", "Si", "Si", "Si", "Si", "Si", "Si", "Si", "C", "C", "C", "C", "C", "C", "C", "Si", "Si", "Si", "Si", "Si", "Si", "Si", "C", "C", "C", "C", "C", "C", "C", "Si", "Si", "Si", "Si", "Si", "Si", "Si", "C", "C", "C", "C", "C", "C", "C", "Hf", "Hf", "Hf", "Hf", "Hf", "Sn", "Si", "Sn", "Sn", "Hf", "Hf", "Hf", "Sn", "Sn", "Sn", "Hf", "Hf", "Hf", "Hf", "Sn", "Hf", "Hf", "Sn", "Sn", "Hf", "Hf", "Hf"], "cartesian_positions_angstrom": [[-3.416, 4.95, -15.462], [-1.254, 2.481, -15.456], [-0.162, 5.597, -15.214], [5.521, 4.884, -15.182], [1.449, 3.241, -15.208], [-4.117, 2.221, -15.059], [-6.163, 3.478, -13.249], [3.136, 3.381, -12.853], [-1.454, 1.062, -12.811], [-3.04, 3.509, -12.517], [0.076, 3.605, -12.506], [1.596, 6.132, -12.467], [-1.644, 6.275, -12.447], [0.021, 7.166, -10.441], [-1.525, 4.45, -10.414], [0.016, 1.733, -10.418], [-4.654, 4.45, -10.426], [-3.036, 1.784, -10.36], [1.54, 4.437, -10.333], [4.578, 4.442, -10.35], [-1.523, 6.237, -9.796], [-3.08, 3.572, -9.794], [-0.001, 3.531, -9.785], [1.549, 6.236, -9.781], [-6.15, 3.561, -9.725], [-1.528, 0.884, -9.711], [3.061, 3.544, -9.706], [-1.535, 6.228, -7.891], [1.542, 6.226, -7.876], [-3.078, 3.563, -7.883], [-0.002, 3.542, -7.877], [-6.155, 3.557, -7.855], [-1.534, 0.887, -7.845], [3.07, 3.552, -7.843], [0.002, 5.329, -7.272], [-4.61, 2.67, -7.252], [-3.069, 5.334, -7.254], [-1.543, 2.673, -7.25], [-1.534, 7.99, -7.237], [3.072, 5.334, -7.238], [1.53, 2.664, -7.232], [-4.612, 2.667, -5.352], [-3.072, 5.329, -5.353], [-1.54, 2.669, -5.35], [0.0, 5.33, -5.36], [0.002, -0.003, -5.346], [1.534, 2.665, -5.344], [3.074, 5.332, -5.346], [-6.152, 3.552, -4.72], [3.078, 3.553, -4.722], [-3.077, 3.555, -4.721], [-1.536, 6.216, -4.722], [-1.538, 0.89, -4.722], [-0.002, 3.556, -4.721], [1.536, 6.219, -4.723], [-6.153, 3.553, -2.831], [3.077, 3.553, -2.831], [-3.077, 3.553, -2.831], [-1.538, 6.217, -2.831], [-1.538, 0.888, -2.831], [0.0, 3.553, -2.831], [1.538, 6.217, -2.831], [0.0, 1.776, -2.204], [1.538, 4.441, -2.204], [-4.615, 4.441, -2.204], [4.615, 4.441, -2.204], [-3.077, 1.776, -2.204], [-1.538, 4.441, -2.204], [0.0, 7.105, -2.204], [0.0, 1.776, -0.317], [1.538, 4.441, -0.317], [-4.615, 4.441, -0.317], [4.615, 4.441, -0.317], [-3.077, 1.776, -0.317], [-1.538, 4.441, -0.317], [0.0, 7.105, -0.317], [-4.615, 2.664, 0.307], [-3.077, 5.329, 0.307], [-1.538, 2.664, 0.307], [0.0, 5.329, 0.307], [0.0, 0.0, 0.307], [1.538, 2.664, 0.307], [3.077, 5.329, 0.307], [-4.615, 2.664, 2.2], [-3.077, 5.329, 2.2], [-1.538, 2.664, 2.2], [0.0, 5.329, 2.2], [0.0, 0.0, 2.2], [1.538, 2.664, 2.2], [3.077, 5.329, 2.2], [0.0, 1.776, 2.831], [1.538, 4.441, 2.831], [-4.615, 4.441, 2.831], [4.615, 4.441, 2.831], [-3.077, 1.776, 2.831], [-1.538, 4.441, 2.831], [0.0, 7.105, 2.831], [-0.005, 1.776, 4.72], [1.539, 4.44, 4.719], [-4.616, 4.437, 4.719], [4.616, 4.438, 4.718], [-3.078, 1.774, 4.72], [-1.538, 4.443, 4.718], [-0.004, 7.102, 4.719], [-6.161, 3.548, 5.343], [3.08, 3.548, 5.341], [-3.073, 3.553, 5.343], [-1.54, 6.217, 5.36], [-1.541, 0.881, 5.348], [-0.002, 3.556, 5.345], [1.534, 6.217, 5.346], [-6.16, 3.547, 7.227], [3.082, 3.55, 7.225], [-0.005, 3.556, 7.231], [-3.069, 3.552, 7.229], [-1.55, 0.872, 7.238], [1.532, 6.22, 7.236], [-1.541, 6.215, 7.258], [1.541, 2.663, 7.818], [-4.611, 2.681, 7.831], [-1.532, 2.644, 7.846], [3.054, 5.315, 7.856], [-0.004, 5.333, 7.881], [-3.075, 5.323, 7.876], [6.144, 5.326, 7.891], [1.535, 2.67, 9.674], [-4.588, 2.726, 9.718], [-1.507, 2.588, 9.74], [2.995, 5.322, 9.761], [0.047, 5.35, 9.79], [-3.087, 5.28, 9.782], [-0.048, 0.046, 9.801], [-3.002, 3.514, 10.396], [0.043, 3.521, 10.375], [1.531, 6.323, 10.385], [-6.149, 3.596, 10.398], [-1.643, 0.833, 10.429], [3.053, 3.516, 10.43], [-1.56, 6.198, 10.463], [-1.214, 4.244, 12.054], [-0.059, 7.262, 12.031], [4.538, 4.339, 12.084], [-3.14, 1.97, 12.163], [1.865, 2.465, 12.3], [1.374, 5.177, 13.551], [-3.612, 4.625, 13.747], [-0.533, 1.548, 13.653], [-1.341, 5.994, 14.361], [-5.598, 3.067, 14.792], [3.808, 4.881, 14.977], [-2.82, 4.706, 16.662], [-1.57, 7.329, 16.846], [-3.373, 1.928, 16.383], [2.081, 2.977, 16.416], [-0.589, 2.172, 16.743], [0.53, 5.334, 16.807], [3.563, 4.992, 18.001], [-5.457, 3.191, 17.948], [-4.004, 5.184, 19.456], [-2.445, 2.796, 19.473], [-1.295, 5.976, 19.57], [1.502, 6.218, 19.584], [-0.317, 0.89, 19.465], [0.908, 3.454, 19.47], [-5.524, 3.251, 20.976], [3.702, 5.019, 21.095]]}}], "notes_on_the_results": {"notes": ["in its cell the two crystals have mixed, so the interface isn't abrupt: the barrier there is that of the mixed layer found, and not of the contact's own crystal and face, and the interface energy includes the heat of that reaction, as far as this thin cell and short search let it go", "the search could add or remove atoms at the chemical potentials given, as if from a reservoir, and the interface energy includes what that gained; had the two crystals been their only source, with pure elements left over, the same cells would give 1.64 J/m², or less if those elements reacted in turn"]}, "run_times": ["structure search with the learned potential PET-MAD (166 atoms): 749 s on 16 vCPUs (AMD EPYC).", "r²SCAN relaxation in our DFT code (166 atoms): 429 s on 16 vCPUs (AMD EPYC).", "r²SCAN single point in our DFT code (166 atoms): 614 s on 16 vCPUs (AMD EPYC)."]}